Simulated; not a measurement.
{"formula": "Ba5Ta4O15", "space_group": "P-3m1", "property": "relaxed structure and ground state", "method": {"name": "PBE", "program": "dft", "in_general": "The crystal is relaxed with density functional theory in a plane-wave PAW code, using PBE, a GGA functional, with spin. DFT starts from a learned potential's guess (PET-MAD or PET-OMat) where that lies near the starting structure, and from the starting structure too where the guess goes far. A few collinear magnetic orders are tried wherever a moment survives, and the relaxation keeps the starting symmetry unless such an order lowers it. All this is at 0 K, for perfectly ordered crystals, without zero-point energy, spin–orbit coupling, a Hubbard U or long-range dispersion forces."}, "values": {"volume_Å3_per_atom": 14.7, "density_g_per_cm3": 7.77, "formation_energy_eV_per_atom": -3.023, "band_gap_eV": 3.17, "least_direct_gap_eV": 3.2, "magnetic_order": "none"}, "structure": {"cell": {"a": 5.839, "c": 11.953}, "sites": [["Ba", "1a", 0, 0, 0], ["Ba", "2d", "1/3", "2/3", 0.2117], ["Ba", "2d", "1/3", "2/3", 0.5669], ["Ta", "2c", 0, 0, 0.3131], ["Ta", "2d", "1/3", "2/3", 0.8965], ["O", "3e", 0.5, 0, 0], ["O", "6i", 0.1633, 0.8367, 0.3855], ["O", "6i", 0.1688, 0.8312, 0.8097]], "relaxed_in": "PBE", "starting_structure": "a measured one from the Crystallography Open Database", "before_relaxation": {"space_group": "P-3m1", "cell": {"a": 5.789, "c": 11.82}, "sites": [["Ba", "1a", 0, 0, 0], ["Ba", "2d", "1/3", "2/3", 0.2128], ["Ba", "2d", "1/3", "2/3", 0.5696], ["Ta", "2c", 0, 0, 0.3141], ["Ta", "2d", "1/3", "2/3", 0.8971], ["O", "3e", 0.5, 0, 0], ["O", "6i", 0.1641, 0.8359, 0.3841], ["O", "6i", 0.1679, 0.8321, 0.8078]]}}, "measured": ["Measured at 298 K: a = 5.789 Å and c = 11.820 Å (Hojamberdiev et al., Dalton Transactions, 2016; COD 7039792). The relaxed volume is 2.9% larger. In the measured cell, the relaxed fractional coordinates put every atom within 0.04 Å of its measured place."], "notes_on_the_results": {"notes": ["Relaxed Ba₅Ta₄O₁₅: space group P-3m1, 24 atoms in the primitive cell, 14.70 Å³ per atom, 7.77 g/cm³", "Neighbours: Ba1 and Ba2 have 12 O at 2.70 to 3.04 Å [BaO₁₂ cuboctahedron]. Ba3 has 12 O (3 at 2.77, 6 at 2.97 and 3 at 3.35 Å) [BaO₁₂ anticuboctahedron]. Ta1 has 6 O (3 at 1.86 and 3 at 2.25 Å) [TaO₆ octahedron, uneven bonds, angles 82 to 100°]. Ta2 has 6 O (3 at 1.96 and 3 at 2.09 Å) [TaO₆ octahedron, angles 88 to 95°]. O1 has 2 Ta at 2.09 Å (180° apart) and 4 Ba (2 at 2.92 and 2 at 3.04 Å). O2 has 1 Ta at 1.86 Å and 4 Ba (1 at 2.70, 1 at 2.77 and 2 at 2.97 Å). O3 has 2 Ta at 1.96 and 2.25 Å (171° apart) and 4 Ba (1 at 2.84, 2 at 2.93 and 1 at 3.35 Å). The shortest Ba–Ta distance is 3.58 Å and Ba–Ba 3.73 Å.", "Formation energy: −3.023 eV per atom, from bcc Ba (space group Im-3m), bcc Ta (space group Im-3m) and O₂ molecules.", "Magnetism: no moments survive from a start with parallel spins.", "Band gap (PBE): 3.17 eV, indirect, from A to Γ. At their nearest, the two edges' k-points lie 0.26 Å⁻¹ apart. The least direct gap is 3.20 eV, at A."]}, "run_times": {"this_calculation": ["PBE single point, 2 runs (24 atoms): 11 s (36 k-points, spin-polarised) and 14 s (196 k-points) on 4 vCPUs (AMD EPYC).", "PBE relaxation (24 atoms, 36 k-points, 9 steps): 14 s on 4 vCPUs (AMD EPYC).", "PBE single point with band energies (24 atoms, 36 k-points, bands at 46 k-points): 6 s on 16 vCPUs (AMD EPYC).", "PBE single point with band energies (24 atoms, 36 k-points, bands at 9 k-points): 7 s on 4 vCPUs (AMD EPYC).", "Together these used 4.7 vCPU-minutes."]}}